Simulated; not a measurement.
{"material": "amorphous Ti₇₉Ta₂₁ oxide", "family": "optical oxide films and glasses", "design": {"base": "Ti", "second": "Ta", "second_percent": 21, "third": null, "third_percent": 0, "fourth": null, "fourth_percent": 0}, "nominal_atomic_percent": {"O": 67.79, "Ta": 6.76, "Ti": 25.44}, "method": "One cell of this glass, which learned potentials quenched from the melt and DFT then relaxed. One cell's values scatter about the glass's. Springs kept the hot anions from pairing. So fast a quench leaves more disorder than a real glass has, and the composition may really crystallise or unmix. VASP then calculated the cells in r²SCAN+rVV10 at one k-point, without spin. A cell counts as relaxed if no force is over 0.15 eV/Å. A learned potential proposes how the ions follow a strain or a field, and directions in which it slides are pinned. That can leave one cell's modulus a fifth too high. The moduli are Voigt's averages, an upper bound. Neighbours are counted within 1.32 times the cation's usual distance to its three nearest anions, and their means are over the cations. The mean bond length averages each kind of bond's median. The formation energy is from the elements' crystals and molecules, whose runs had their own cutoff and k-meshes, with no correction. The electrons' responses are plain r²SCAN's. The spectrum is of independent electrons on a finer mesh, with the empty bands raised by HSE06's shift. Tauc's line is fitted where α is 30,000 to 200,000 per cm, and no gap is given where it ends well below the cells' lowest transitions. The index is at 633 nm, from ε∞ in a finite field, with that spectrum's dispersion.", "check_against_measurements": {"summary": "Against measurements on dense films and bulk glasses of oxides and oxynitrides, this method's mean error, and its root-mean-square error in a change, were: density 1% low and 5% (45 cases); Young's modulus 18% low and 21% (29 cases); index 1% high and 3% (34 cases); dielectric constant κ 3% low and 37% (76 cases); Tauc gap 13% low and 23% (31 cases, and 1 with no value). Over amorphous materials of all sorts, they were 1% high and 2% for 50 bond lengths, and 1% high and 13% for 53 coordination numbers. No formation energy or thermal conductivity was compared.", "properties": {"density": {"bar": "met", "least_change_taken_as_resolved": "12%"}, "Young's modulus": {"bar": "missed, with an error in a change of 21% (23% among films), against a bar of 11% and 64% for predicting no change", "least_change_taken_as_resolved": "26%"}, "refractive index": {"bar": "missed, with an error in a change of 4.1% among films, against a bar of 3.5% and 19% for predicting no change", "least_change_taken_as_resolved": "7%"}, "dielectric constant κ": {"bar": "missed, with an error in a change of 37% (45% among films), against a bar of 15% and 90% for predicting no change", "least_change_taken_as_resolved": "57%"}, "Tauc gap": {"bar": "missed, with an error in a change of 23%, against a bar of 9% and 39% for predicting no change", "least_change_taken_as_resolved": "26%"}, "mean bond length": {"bar": "missed, with an error in a change of 2.7% among films, against a bar of 2% and 22% for predicting no change", "least_change_taken_as_resolved": "4%"}, "mean coordination number": {"bar": "missed, with an error in a change of 13% (15% among films), against a bar of 10% and 69% for predicting no change", "least_change_taken_as_resolved": "17%"}}}, "atoms_in_the_cell": {"O": 70, "Ta": 8, "Ti": 25}, "density_g_per_cm3": 5.226, "youngs_modulus_gpa": 127.856, "mean_coordination": 5.818, "mean_bond_length_angstrom": 1.965, "formation_energy_ev_per_atom": -3.232, "static_dielectric_constant": 28.26, "refractive_index": 2.391, "tauc_gap_ev": 4.065, "bulk_modulus_gpa": 113.728, "shear_modulus_gpa": 48.702, "electronic_dielectric_constant": 5.387, "hse06_gap_between_levels_at_gamma_ev": 4.062, "failures": [], "structure_from_the_learned_potential": {"cubic_cell_side_angstrom": 10.622, "positions_angstrom": {"O": [[8.953, 1.009, 0.229], [3.517, 8.948, 4.895], [10.464, 3.258, 9.251], [7.055, 5.911, 10.14], [6.024, 7.918, 4.639], [2.047, 3.189, 4.28], [7.779, 3.111, 0.018], [5.73, 7.986, 9.839], [6.544, 8.479, 2.229], [7.941, 1.061, 3.394], [4.336, 6.178, 8.754], [10.28, 0.921, 8.352], [4.261, 1.633, 0.072], [1.571, 7.029, 5.345], [4.432, 9.805, 1.397], [10.012, 4.998, 5.286], [5.484, 1.972, 8.145], [3.235, 1.23, 5.92], [3.619, 7.345, 0.136], [1.686, 10.022, 7.229], [9.727, 5.05, 0.359], [4.845, 5.507, 4.229], [2.517, 5.734, 3.391], [6.325, 5.05, 1.837], [4.018, 5.315, 1.376], [6.009, 2.549, 2.441], [5.805, 10.437, 9.589], [6.728, 6.837, 7.331], [3.766, 3.689, 7.366], [6.036, 4.42, 6.677], [3.598, 2.935, 2.252], [2.648, 0.789, 2.15], [9.141, 6.925, 8.764], [0.181, 6.75, 3.36], [10.417, 9.199, 8.976], [4.022, 7.598, 2.931], [0.855, 10.608, 0.208], [1.905, 8.499, 1.832], [4.052, 6.444, 6.317], [1.359, 5.873, 0.852], [6.262, 0.967, 6.023], [0.851, 5.703, 8.464], [10.272, 7.897, 0.632], [5.171, 0.27, 3.592], [9.399, 9.911, 2.293], [0.217, 4.114, 3.037], [10.121, 8.283, 6.658], [4.52, 9.526, 7.525], [8.809, 8.157, 4.309], [2.036, 4.649, 6.12], [0.208, 1.333, 2.668], [5.123, 4.094, 9.98], [2.602, 4.303, 9.356], [8.0, 9.08, 10.49], [2.438, 1.61, 8.811], [8.411, 3.517, 2.416], [2.826, 9.605, 9.725], [0.486, 9.703, 4.314], [1.337, 3.176, 0.746], [9.162, 0.004, 5.734], [7.483, 3.013, 5.121], [8.452, 6.344, 2.093], [9.954, 2.191, 4.767], [8.131, 3.46, 7.966], [7.444, 5.713, 4.608], [7.909, 0.958, 8.05], [7.553, 9.202, 7.808], [6.505, 0.561, 1.195], [4.822, 2.965, 4.586], [2.343, 7.526, 8.102]], "Ta": [[9.74, 9.711, 0.536], [9.236, 10.081, 7.449], [8.927, 2.26, 9.228], [4.037, 2.773, 9.176], [9.108, 3.712, 4.25], [1.589, 2.561, 2.468], [4.912, 4.26, 2.809], [2.719, 5.506, 7.745]], "Ti": [[6.301, 1.566, 4.343], [2.78, 6.776, 1.678], [0.102, 7.486, 8.216], [7.369, 7.407, 8.843], [5.114, 8.975, 3.409], [10.295, 6.419, 1.624], [4.598, 1.215, 1.792], [6.123, 0.023, 7.94], [1.092, 5.104, 4.474], [5.101, 5.867, 10.446], [6.018, 5.998, 5.828], [7.924, 4.867, 0.862], [3.216, 10.082, 6.297], [0.007, 8.068, 4.75], [7.534, 7.248, 3.548], [2.53, 9.898, 1.02], [0.849, 4.492, 10.158], [9.794, 0.406, 3.906], [3.303, 2.995, 5.653], [6.295, 9.406, 0.517], [6.817, 2.839, 6.917], [3.349, 6.977, 4.687], [3.811, 8.174, 9.02], [7.786, 1.823, 1.607], [1.414, 0.186, 8.902]]}}, "structure_relaxed_by_dft": {"cubic_cell_side_angstrom": 10.615, "positions_angstrom": {"O": [[8.955, 1.02, 0.251], [3.538, 8.948, 4.863], [10.46, 3.264, 9.238], [7.072, 5.897, 10.12], [6.019, 7.892, 4.641], [2.011, 3.167, 4.297], [7.772, 3.114, 0.021], [5.735, 7.948, 9.834], [6.542, 8.482, 2.231], [7.934, 1.072, 3.383], [4.351, 6.172, 8.747], [10.266, 0.923, 8.353], [4.257, 1.635, 0.086], [1.579, 7.059, 5.337], [4.426, 9.787, 1.416], [10.009, 5.011, 5.284], [5.487, 1.961, 8.154], [3.254, 1.227, 5.945], [3.635, 7.323, 0.134], [1.668, 10.013, 7.209], [9.727, 5.051, 0.362], [4.829, 5.49, 4.235], [2.513, 5.731, 3.386], [6.287, 5.092, 1.792], [3.987, 5.282, 1.37], [6.009, 2.559, 2.437], [5.732, 10.387, 9.575], [6.768, 6.807, 7.323], [3.766, 3.683, 7.366], [6.007, 4.432, 6.649], [3.593, 2.926, 2.282], [2.643, 0.787, 2.147], [9.153, 6.923, 8.777], [0.188, 6.749, 3.353], [10.414, 9.192, 8.96], [4.041, 7.57, 2.921], [0.847, 10.598, 0.212], [1.91, 8.484, 1.832], [4.079, 6.482, 6.316], [1.361, 5.885, 0.835], [6.257, 0.955, 6.033], [0.882, 5.708, 8.466], [10.257, 7.896, 0.627], [5.188, 0.267, 3.584], [9.373, 9.892, 2.311], [0.204, 4.113, 3.033], [10.097, 8.269, 6.655], [4.507, 9.515, 7.497], [8.796, 8.137, 4.31], [2.097, 4.698, 6.081], [0.191, 1.333, 2.674], [5.122, 4.094, 9.973], [2.61, 4.291, 9.349], [7.983, 9.082, 10.484], [2.444, 1.595, 8.816], [8.392, 3.538, 2.413], [2.827, 9.591, 9.723], [0.486, 9.696, 4.317], [1.352, 3.184, 0.752], [9.15, 0.005, 5.74], [7.468, 3.013, 5.125], [8.45, 6.336, 2.088], [9.922, 2.201, 4.779], [8.114, 3.456, 7.957], [7.426, 5.683, 4.568], [7.899, 0.924, 8.105], [7.52, 9.197, 7.8], [6.494, 0.567, 1.181], [4.823, 2.946, 4.592], [2.37, 7.531, 8.076]], "Ta": [[9.721, 9.712, 0.548], [9.224, 10.066, 7.461], [8.918, 2.26, 9.225], [4.035, 2.768, 9.177], [9.086, 3.732, 4.246], [1.591, 2.547, 2.471], [4.907, 4.258, 2.805], [2.749, 5.511, 7.745]], "Ti": [[6.313, 1.568, 4.355], [2.783, 6.767, 1.676], [0.109, 7.472, 8.203], [7.374, 7.396, 8.844], [5.107, 8.968, 3.402], [10.298, 6.423, 1.621], [4.597, 1.214, 1.801], [6.113, 0.016, 7.927], [1.087, 5.098, 4.46], [5.116, 5.858, 10.471], [6.023, 6.026, 5.81], [7.926, 4.879, 0.859], [3.203, 10.068, 6.281], [0.007, 8.063, 4.758], [7.526, 7.244, 3.529], [2.519, 9.886, 1.014], [0.853, 4.491, 10.148], [9.777, 0.419, 3.917], [3.309, 3.0, 5.65], [6.267, 9.411, 0.505], [6.781, 2.867, 6.921], [3.354, 6.976, 4.686], [3.832, 8.166, 9.004], [7.775, 1.838, 1.593], [1.413, 0.175, 8.891]]}}, "run_times": ["melt and quench on the learned potential PET-MAD-S 1.6 (with VASP's single points, to correct its pressure), 6 runs (96 to 103 atoms): 4,064 to 11,434 s each on 4 vCPUs (AMD EPYC, Intel Xeon).", "r²SCAN+rVV10 relaxation in VASP, 6 runs (96 to 103 atoms): 634 to 6,571 s each on 16 vCPUs (AMD EPYC, Intel Xeon).", "r²SCAN response to a field in VASP, 4 runs (96 to 103 atoms): 1,171 to 1,862 s each on 16 vCPUs (AMD EPYC, Intel Xeon).", "r²SCAN+rVV10 force constants in VASP, 4 runs (96 to 103 atoms): 733 to 1,206 s each on 16 vCPUs (AMD EPYC, Intel Xeon).", "r²SCAN+rVV10 elastic constants in VASP, 6 runs (96 to 103 atoms): 985 to 3,272 s each on 16 vCPUs (AMD EPYC).", "HSE06 levels in VASP, 4 runs (96 to 103 atoms): 158 to 501 s each on 16 vCPUs (AMD EPYC, Intel Xeon).", "r²SCAN optical spectrum in VASP, 4 runs (96 to 103 atoms): 568 to 1,203 s each on 16 vCPUs (AMD EPYC)."]}